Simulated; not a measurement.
{"formula": "LaN", "space_group": "Fm-3m", "property": "sound speeds, the Debye temperature, and rough estimates of the thermal conductivity", "method": {"name": "Christoffel's equation for sound, starting from the crystal as relaxed in PBE+D3", "program": "dft", "run_in": "PBE+D3", "by_quantity": ["Debye temperature, longitudinal speed of sound, transverse speed of sound: PBE+D3, from the elastic constants"], "in_general": "The elastic constants, from strained cells in the ground state's own method, give the speeds and the Debye temperature. Cahill's model gives the conductivity of a glass, and Slack's formula a rough one for the crystal, with no scattering calculated and the anharmonicity guessed from Poisson's ratio. In our test on 51 measured crystals, with r²SCAN's elastic constants, Slack's was typically off by a factor of 2.6, either way. The ground state's own program gives the stresses. Our own scripts fit the elastic constants to them, and apply the published formulas."}, "structure": {"cell": {"a": 5.269}, "sites": [["La", "4a", 0, 0, 0], ["N", "4b", 0.5, 0.5, 0.5]], "relaxed_in": "PBE+D3", "starting_structure": "a measured one from the Crystallography Open Database"}, "values": {"longitudinal_sound_speed_of_a_polycrystal_in_km/s": 5.62, "shear_sound_speed_of_a_polycrystal_in_km/s": 3.17, "Debye_mean_of_the_sound_speeds_in_km/s": 3.52, "highest_sound_speed_in_any_direction_in_km/s": 5.63, "lowest_sound_speed_in_any_direction_in_km/s": 3.16, "acoustic_impedance_of_a_polycrystal_in_MRayl": 39.0, "Debye_temperature_from_the_elastic_constants_in_K": 398, "least_lattice_thermal_conductivity_at_300_K_by_Cahill's_model_in_W/(m_K)": 0.86, "lattice_thermal_conductivity_at_300_K_by_Slack's_formula_in_W/(m_K)": null}, "notes_on_the_results": {"notes": ["Sound, from the elastic constants by the DFT code's PBE+D3: in a polycrystal 5.62 km/s lengthwise and 3.17 in shear, from a bulk modulus of 127 GPa, a shear modulus of 69.6 GPa and a density of 6.94 g/cm³. Its acoustic impedance is 39.0 MRayl.", "The three waves' speeds in km/s are 5.63, 3.16 and 3.16 along a. Over all directions they range from 3.16 to 5.63.", "Debye temperature: 398 K, from a mean speed of 3.52 km/s, which is over the single crystal's directions and weights the slowest waves most.", "Cahill's model gives 0.86 W/(m K) at 300 K for the conductivity that its lattice would have as a glass, which is roughly the least that it could have.", "In PBE+D3 it is a metal, whose electrons carry and scatter heat, so Slack's estimate is left out."]}, "run_times": {"this_calculation": ["PBE+D3 relaxation in a fixed cell for the elastic constants, 2 runs (2 atoms, 22×22×22 k-mesh, 1 step): 2 to 3 s each on 16 vCPUs (AMD EPYC)."]}}